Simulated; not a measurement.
{"formula": "Ba2BiSbS5", "space_group": "Cmc2_1", "property": "Seebeck coefficient against doping and temperature", "of": {"carriers": "electrons"}, "method": {"name": "Boltzmann equation at a constant relaxation time, on r²SCAN's bands with spin–orbit coupling and without rVV10", "program": "The DFT code and BoltzTraP2 26.3.1", "known_error": "In our tests on six undoped semimetals at 300 K, it had the wrong sign in four, and missed the measured coefficients by 9 to 177 μV/K. In later tests with the DFT code on ScAs and WSi₂, whose bands overlap by over 1 eV, it had the right signs, and missed their small coefficients by up to 7 μV/K. In our tests on 18 doped crystals with gaps under 1 eV in r²SCAN, it missed 76 measured coefficients by 24 μV/K in the median, and nine in ten by under 100. Our checks add no k-points between the lines that a note describes, so a value can occasionally be off by several times what they show, above all where many bands cross near an edge, as in a supercell."}, "notes": ["Each mass is that of one parabolic band with as many electrons and the same conductivity or Seebeck coefficient. Those are of the electrons alone, and count the undoped crystal's own among them.", "The values without an axis are for grains of all orientations side by side.", "While one sign of carrier conducts, the coefficient depends on how the relaxation time changes with energy, and not on its length. The second set of values has scattering in proportion to the density of states, which in doped crystals missed measurements by more, nearly always falling short, and sometimes had the wrong sign.", "Doping only moves the Fermi level in the static crystal's bands, which is crude at 10²¹ per cm³. Phonon drag and polarons are left out, and whether the crystal can be so doped or so heated isn't calculated.", "The remaining notes are on the crystal's structure and ground state.", "Without spin–orbit coupling, the gap in r²SCAN+rVV10 of a compound of Pb, Bi or Po can be far wider than the real one, as it is in PbTe and Bi₂Te₃.", "With spin–orbit coupling a gap in r²SCAN+rVV10 is usually too narrow, so it needn't be nearer the real one than the gap without."], "caution": "Some of these results are doubtful; see the notes after them.", "values": {"net_doping_per_cm3": [1e+18, 1e+19, 1e+20, 1e+21], "seebeck_coefficient_microvolt_per_K": {"300 K": [21, -16, -78, -36], "600 K": [23, 11, -79, -60], "900 K": [24, 18, -41, -75]}, "seebeck_coefficient_with_scattering_by_density_of_states_microvolt_per_K": {"300 K": [-47, -58, -34, -24], "600 K": [-3, -9, -35, -37], "900 K": [27, 24, -3, -47]}, "seebeck_coefficient_by_axis_microvolt_per_K": {"a": {"300 K": [-8, -43, -88, -54], "600 K": [-24, -38, -121, -83], "900 K": [-43, -51, -111, -99]}, "b": {"300 K": [-157, -150, -78, 2], "600 K": [-157, -155, -122, -10], "900 K": [-148, -148, -131, -27]}, "c": {"300 K": [179, 154, -50, 7], "600 K": [179, 176, 97, 15], "900 K": [179, 180, 170, 36]}}, "conductivity_over_relaxation_time_1e18_per_ohm_m_s": {"300 K": [1.5, 1.5, 3.9, 21], "600 K": [3.6, 3.6, 4.5, 20], "900 K": [6.1, 6.1, 6.3, 20]}, "conductivity_over_relaxation_time_by_axis_1e18_per_ohm_m_s": {"a": {"300 K": [1.5, 1.6, 4.7, 43], "600 K": [4.0, 4.0, 5.7, 43], "900 K": [7.3, 7.3, 8.5, 42]}, "b": {"300 K": [1.2, 1.5, 5.3, 16], "600 K": [2.6, 2.8, 5.1, 15], "900 K": [3.7, 3.8, 5.2, 14]}, "c": {"300 K": [1.7, 1.4, 1.7, 3.4], "600 K": [4.3, 4.0, 2.6, 3.1], "900 K": [7.3, 7.0, 5.1, 2.9]}}, "undoped_seebeck_coefficient_microvolt_per_K": {"300 K": 25, "600 K": 25, "900 K": 25}, "undoped_seebeck_coefficient_with_scattering_by_density_of_states_microvolt_per_K": {"300 K": -46, "600 K": -3, "900 K": 27}, "undoped_seebeck_coefficient_by_axis_microvolt_per_K": {"a": {"300 K": -4, "600 K": -23, "900 K": -42}, "b": {"300 K": -157, "600 K": -157, "900 K": -149}, "c": {"300 K": 181, "600 K": 179, "900 K": 179}}, "undoped_conductivity_over_relaxation_time_1e18_per_ohm_m_s": {"300 K": 1.5, "600 K": 3.6, "900 K": 6.1}, "undoped_conductivity_over_relaxation_time_by_axis_1e18_per_ohm_m_s": {"a": {"300 K": 1.5, "600 K": 4.0, "900 K": 7.3}, "b": {"300 K": 1.2, "600 K": 2.6, "900 K": 3.7}, "c": {"300 K": 1.7, "600 K": 4.3, "900 K": 7.3}}, "undoped_carriers_of_each_sign_per_cm3": {"300 K": 1.8e+19, "600 K": 5.1e+19, "900 K": 9.6e+19}, "fermi_level_above_the_conduction_band_bottom_eV": {"300 K": [0.03, 0.04, 0.12, 0.36], "600 K": [0.04, 0.04, 0.1, 0.36], "900 K": [0.04, 0.04, 0.09, 0.35]}, "conductivity_mass_in_electron_masses": {"300 K": [0.62, 0.63, 0.72, 1.4], "600 K": [0.77, 0.78, 0.85, 1.4], "900 K": [0.96, 0.96, 1.0, 1.4]}, "seebeck_mass_in_electron_masses": {"300 K": [0.58, 0.58, 0.61, 1.2], "600 K": [0.65, 0.65, 0.69, 1.0], "900 K": [0.75, 0.75, 0.78, 0.9]}, "highest_power_factor_over_relaxation_time_1e10_W_per_m_K2_s": {"300 K": 2.8, "600 K": 8.1, "900 K": 12}, "doping_at_that_power_factor_per_cm3": {"300 K": 9e+20, "600 K": 6e+20, "900 K": 7e+20}, "seebeck_coefficient_at_that_power_factor_microvolt_per_K": {"300 K": -39, "600 K": -75, "900 K": -91}, "gap_of_these_bands_eV": 0.0}, "structure": {"cell": {"a": 4.315, "b": 18.139, "c": 12.828}, "sites": [["Ba", "4a", 0, 0.1047, 0], ["Ba", "4a", 0, 0.1341, 0.3746], ["Bi", "4a", 0, 0.2177, 0.6565], ["Sb", "4a", 0, 0.4589, 0.226], ["S", "4a", 0, 0.0631, 0.6121], ["S", "4a", 0, 0.2763, 0.0161], ["S", "4a", 0, 0.329, 0.3052], ["S", "4a", 0, 0.3643, 0.6854], ["S", "4a", 0, 0.4931, 0.9147]], "relaxed_in": "r²SCAN+rVV10", "starting_structure": "a calculated one from the Alexandria database"}, "ground_state": {"method": "r²SCAN+rVV10", "program": "dft", "energy_above_hull_meV_per_atom": 75, "magnetic_order": "none"}, "notes_on_the_results": {"notes": ["The undoped crystal's own electrons and holes change the coefficient by 10 μV/K or more up to 10¹⁹ per cm³ at 300 K, up to 10²⁰ at 600 K and up to 10²⁰ at 900 K, and the second set's often at heavier doping and lower temperature too. Those values, of which some even have their sign reversed, hang on the gap, and on giving electrons and holes the same relaxation time. r²SCAN can close a real gap. HSE06 gives these bands a gap of 0.22 eV.", "The bands have next to no gap or overlap, against a gap of 0.39 eV without spin–orbit coupling. A narrow gap or an overlap can change much with the method, and these results with it.", "The sums count the calculated bands' states within 1.2 eV of the band edges, with BoltzTraP2's limit on the Fermi function's argument (fd._FD_XMAX) set to 60. For the second set, our script finds the mean squared velocity at each energy in bins of 0.005 meV, on up to eight randomly shifted k-meshes.", "BoltzTraP2 interpolated the bands from 819 k-points that symmetry leaves distinct, and misses further points near the edges by about 2 meV. The crystal's lattice planes lie up to 12.8 Å apart, so each k-point near a band edge was put on a line of 16 across the zone, at right angles to those planes. As a check, the sums were repeated with lines of half as many, and with a Fourier series that is smoother from one line to the next, and on a coarser mesh of the interpolated bands, each time with other random shifts. That changes the given tables of Seebeck coefficients and conductivities by 4% or less, with a coefficient's size taken as at least 86 μV/K and at most 500.", "The undoped values hang on the gap, and the coefficient above all on the assumption that electrons and holes have the same relaxation time. At 300 and 600 K the two sets disagree even in its sign, so the bands alone don't settle it.", "The highest power factor is sought among the dopings of 10¹⁷ to 10²¹ per cm³ that give the coefficient the carriers' own sign, and leave the Fermi level within 0.5 eV of the gap. At 300, 600 and 900 K its coefficient is under 100 μV/K in size, so the carriers' own conduction of heat would leave a poor thermoelectric.", "The remaining notes are on the crystal's structure and ground state.", "Spin–orbit coupling takes the ground state's density of states at the Fermi level from 0.00 to 0.03 per eV per atom."]}, "run_times": {"this_property": ["r²SCAN single point, 2 runs (18 atoms): 19 s (20 k-points) and 49 s (80 k-points) on 4 vCPUs (AMD EPYC).", "r²SCAN single point with band energies, 2 runs (18 atoms, 80 k-points): 24 s (bands at 69 k-points) and 40 s (bands at 11 k-points) on 16 vCPUs.", "r²SCAN+SOC single point with band energies, 3 runs (18 atoms, 40 k-points): from 24 s (bands at 26 k-points) to 7.3 min (bands at 124 k-points) on 16 vCPUs, summing to 11 min.", "r²SCAN+SOC single point with band energies, 3 runs (18 atoms, 40 k-points): from 4.7 min to 9.5 min (both of those: bands at 201 k-points) on 16 vCPUs (Intel Xeon), summing to 20 min.", "BoltzTraP2, band interpolation and Boltzmann transport, 4 runs (18 atoms, 12 bands): from 8 s (425 irreducible k-points) to 26 s (819 irreducible k-points) on 4 vCPUs (AMD EPYC), summing to 55 s.", "Together these used 8.7 vCPU-hours."]}}